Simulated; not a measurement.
{"formula": "CaMoO4", "space_group": "I4_1/a", "property": "the elastic constants, and the bulk, shear and Young's moduli, in a hybrid", "method": {"name": "small strains in a hybrid, starting from the crystal as relaxed in HSEsol", "program": "dft", "run_in": "HSEsol", "as_run": ["The DFT code strained the relaxed crystal in HSEsol. Its stresses are corrected for a coarse k-mesh by runs of r²SCAN."], "in_general": "The crystal is strained slightly along each independent direction, in the hybrid that relaxed it and its own magnetic order. Each cell's atoms are relaxed on a coarse k-mesh, and r²SCAN's change of stress on a fine one corrects for that, except in a magnetic or correlated insulator, or where a strain nearly closes r²SCAN's gap. The moduli are Hill's means at 0 K. The DFT code relaxes the crystal and each strained cell's atoms, and gives the stresses. Our own scripts combine them and fit the constants."}, "notes": ["The DFT code strained the relaxed crystal in HSEsol. Its stresses are corrected for a coarse k-mesh by runs of r²SCAN."], "structure": {"origin_choice": 2, "cell": {"a": 5.183, "c": 11.26}, "sites": [["Ca", "4a", 0, 0.25, 0.125], ["Mo", "4b", 0, 0.25, 0.625], ["O", "16f", 0.1507, 0.0087, 0.7099]], "relaxed_in": "HSEsol", "starting_structure": "a measured one from the Crystallography Open Database"}, "values": {"bulk_modulus_in_GPa": 86, "shear_modulus_in_GPa": 41, "Young's_modulus_in_GPa": 105}, "notes_on_the_results": {"notes": ["Elastic constants in GPa (atoms relaxed under strains of about 1%, x along a and y in the plane of a and b): C₁₁ = 153, C₁₂ = 66.2, C₁₃ = 50.1, C₃₃ = 135, C₄₄ = 36.4, C₆₆ = 45.4, C₁₆ = −16.6.", "A polycrystal, by Hill's mean: bulk modulus 85.5 GPa, shear modulus 40.5 GPa, Young's modulus 105 GPa, Poisson's ratio 0.30.", "Held at the hybrid's lattice and not its own, and with its atoms relaxed, r²SCAN gives a bulk modulus of 96.5 GPa and a shear modulus of 43.6 GPa."]}, "run_times": {"this_calculation": ["r²SCAN relaxation in a fixed cell for the elastic constants (12 atoms, 128 k-points, 5 steps): 23 s on 4 vCPUs (AMD EPYC).", "r²SCAN relaxation in a fixed cell for the elastic constants, 4 runs (12 atoms, 128 k-points): from 15 s (5 steps) to 26 s (6 steps) on 16 vCPUs (AMD EPYC), summing to 80 s.", "HSEsol relaxation in a fixed cell for the elastic constants, 4 runs (12 atoms, 3×3×3 k-mesh): from 24 s (2 steps) to 97 s (4 steps) on 16 vCPUs (AMD EPYC), summing to 4.2 min.", "r²SCAN single point for the elastic constants, 8 runs (12 atoms): from 3 s (3×3×3 k-mesh) to 8 s (128 k-points) on 4 vCPUs (AMD EPYC), summing to 40 s.", "Together these used 92 vCPU-minutes."]}}